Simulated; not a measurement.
{"formula": "GaAlAs2", "space_group": "P-4m2", "property": "effective masses", "method": {"name": "r²SCAN without spin–orbit coupling or phonons, as the bare bands' conductivity masses, averaged over each edge's carriers at 300 K", "program": "The DFT code and BoltzTraP2 26.3.1", "known_error": "In our tests against HSE06 with spin–orbit coupling, r²SCAN's mean masses were 8% off for the electrons of 12 semiconductors and 13% off for the holes of nine, which were mostly too light."}, "notes": ["A carrier's mass is the harmonic mean over directions.", "The distance to the next band is the least at one k-point, among the states within 0.1 eV of the edge.", "Spin–orbit coupling splits a degenerate valence top, and can make the holes' density-of-states mass lighter.", "The remaining notes are on the crystal's structure and ground state.", "The gap in r²SCAN is typically 20 to 30% too narrow, by our tests."], "values": {"electron_mass_mₑ": 0.17, "electron_masses_by_direction_mₑ": {"in the ab plane": 0.17, "along c": 0.17}, "electron_density_of_states_mass_mₑ": 0.29, "effective_density_of_conduction_states_at_300_K_per_cm3": 3.9e+18, "conduction_bottom_at": "R", "distance_to_the_next_conduction_band_eV": 0.3, "hole_mass_mₑ": 0.44, "hole_masses_by_direction_mₑ": {"in the ab plane": 0.44, "along c": 0.45}, "hole_density_of_states_mass_mₑ": 1.3, "effective_density_of_valence_states_at_300_K_per_cm3": 3.7e+19, "valence_top_at": "Γ", "distance_to_the_next_valence_band_eV": 0.0}, "structure": {"cell": {"a": 4.014, "c": 5.667}, "sites": [["Ga", "1a", 0, 0, 0], ["Al", "1c", 0.5, 0.5, 0.5], ["As", "2g", 0, 0.5, 0.2506]], "relaxed_in": "r²SCAN", "starting_structure": "a calculated one from the Open Quantum Materials Database"}, "ground_state": {"method": "r²SCAN", "program": "dft", "energy_above_hull_meV_per_atom": 4, "magnetic_order": "none"}, "notes_on_the_results": {"notes": ["Two bands meet at the valence top."]}, "run_times": {"this_property": ["r²SCAN single point with band energies, 6 runs (4 atoms, 96 k-points): from 3 s (bands at 63 k-points) to 22 s (bands at 320 k-points) on 4 vCPUs (AMD EPYC), summing to 72 s.", "BoltzTraP2, band interpolation and Boltzmann transport (4 atoms, 6 bands, 735 irreducible k-points): 45 s on 4 vCPUs (AMD EPYC).", "Together these used 7.8 vCPU-minutes."]}}